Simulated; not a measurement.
{"formula": "Cu3O2F2", "space_group": "P2_1/c", "property": "magnetic ground state among collinear orders", "method": {"name": "r²SCAN", "program": "dft", "known_error": "On insulators without a U in our tests, it told rightly whether a magnet has a net moment or is an antiferromagnet in 124 of 135, missed measured ordered moments by 0.4 μB on average, and gave an order to 9 of 22 that really have none. Its competing phases and elements may have used one too. Put on one zero, their energies agreed within 0.13 meV per atom in nine of ten, but about one magnetic run in fifty ended in another state."}, "notes": ["The moments are spins alone, and a site's is that within a sphere whose radius is about 0.4 of its atom's shortest bond.", "A label such as Cu1 counts that element's sites, in the structure's order."], "caution": "Some of these results are doubtful; see the notes after them.", "structure": {"cell": {"a": 5.567, "b": 6.03, "c": 5.291, "beta": 116.07}, "sites": [["Cu", "2a", 0, 0, 0], ["Cu", "4e", 0.4653, 0.1182, 0.7529], ["O", "4e", 0.3202, 0.1274, 0.0269], ["F", "4e", 0.2277, 0.6192, 0.8754]], "relaxed_in": "r²SCAN", "starting_structure": "a calculated one from the Materials Project"}, "values": {"magnetic_order": "antiferromagnetic", "kind_of_order_is_decided_in_this_method": true, "net_moment_μB_per_formula_unit": 0.0, "site_moments_μB": {"Cu1": [0.66, -0.66], "Cu2": [0.62, -0.62], "O": [0.13, -0.13], "F": [0.09, -0.09]}, "list_of_orders": [{"order": "the ground state's order (spins opposed in none of the Cu1–Cu2 pairs at 2.77 Å, all of the Cu2–Cu2 pairs at 2.85 Å and all of the Cu1–Cu1 pairs at 4.02 Å)", "energy_meV_per_magnetic_atom": -10.7}, {"order": "spins opposed in all of the Cu1–Cu2 pairs at 2.77 Å, none of the Cu2–Cu2 pairs at 2.85 Å and all of the Cu1–Cu1 pairs at 4.02 Å", "energy_meV_per_magnetic_atom": -7.2}, {"order": "spins opposed in half of the Cu1–Cu2 pairs at 2.77 Å, all of the Cu2–Cu2 pairs at 2.85 Å and all of the Cu1–Cu1 pairs at 4.02 Å", "energy_meV_per_magnetic_atom": -2.9}, {"order": "parallel spins", "energy_meV_per_magnetic_atom": 0}]}, "ground_state": {"method": "r²SCAN", "program": "dft", "energy_above_hull_meV_per_atom": 43}, "notes_on_the_results": {"notes": ["By their coarse meshes of k-points, the list's energies can be several meV off.", "Spins are parallel out to 2.77 Å, and opposed in all of the Cu2–Cu2 pairs at 2.85 Å and in none at 3.04 Å. The spins form alternating (1 0 −2) layers, 2.6 Å apart.", "This is the lowest state found from 20 collinear starts. The list's distances and energies, per Cu, are from rougher runs with fewer k-points, on the structure relaxed from parallel spins. With the two compared states relaxed and with the full k-points, this state lies 12.0 meV per Cu below parallel spins. The list leaves out further states, from −2.7 up.", "Without a U, the gap in r²SCAN of a compound with moments on an open d shell can be several times too narrow."]}}